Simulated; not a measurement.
{"material": "amorphous Si₀.₈Ge₀.₂O₂ on 4H-SiC", "family": "amorphous insulators on GaN and silicon carbide", "design": {"channel": "4H-SiC", "host": "Si", "guest": "Ge", "share": 0.2, "nitrogen": 0}, "what": "one periodic stack of amorphous Si₀.₈Ge₀.₂O₂ and 4H-SiC(0001), with two interfaces", "formula": "C120Ge7H24O82Si148", "method": "Quenched from the melt with the learned potential PET-MAD, and partly relaxed in r²SCAN with the channel's inner planes held. The barriers use this stack's line-up, HSE06 edges for the channel, and dielectric-dependent PBE0 edges for the vibrating glass. The channel is two mirrored halves, whose backs are capped with hydrogen and face each other across a gap.", "check_against_measurements": {"summary": "Barriers for holes were compared with 18 photoemission values from three groups, mostly of simple oxides on GaN. A change of insulator within one group's values was 0.63 eV off, against 1.03 eV for predicting no change, but among the metal oxides alone it was hardly better than predicting no change. Barriers for electrons failed the same check (1.6 eV off, no better than no change), and oxynitrides, the interface's own dipole and the other properties are unchecked.", "properties": {"barrier for holes": {"bar": "missed, with an error in a change of 0.63 eV, where 0.5 was allowed and predicting no change gives 1.03", "least_change_taken_as_resolved": "0.65 eV"}}, "failed": {"barrier for electrons": "an error in a change of 1.63 eV, against a bar of 0.50 and 1.60 for predicting no change"}}, "known_limit": "Against 12 measured cases on GaN and SiC, ten of this method's conduction edges were within about 0.8 eV, as often high as low. MgO's was about 3 eV too low, and that of an oxide of Al and Ti 1.5 eV too high. So a change in the barrier for electrons between insulators was no better than predicting none.", "caveats": ["By our own rule, a cell is partly crystallised if its cations' strongest Bragg peak is over half a perfect crystal's. Glassy ones have 0.15 to 0.4 of it, and some lie between.", "The hybrid's gaps of these glasses can miss those of real films by about 2 eV either way. Silica's is 9.9 eV against a measured 8.9 (Afanas'ev and Stesmans, 2000), and MgO's barriers on GaN are 2.3 eV for holes and 0.1 for electrons, against a measured 1.2 and 2.8 (Supardan and colleagues, 2019)."], "against_photoemission": "This very pair wasn't compared. In the check's SiO₂ on 4H-SiC, the insulator's conduction edge over the channel's valence edge is 0.13 eV above one group's measured value, and the barrier for holes is 0.88 eV above one group's measured value. This design may miss by another amount.", "quench_ps": 13.8, "partly_crystallised": false, "strongest_bragg_peak_of_the_cations": 0.17, "barriers_ev": {"electrons": 2.694, "holes": 3.072}, "r2scan_gap_at_one_k_point_ev": 0.003, "largest_force_left_ev_angstrom": 0.046, "structure_from_learned_potential": {"lattice_angstrom": [[9.228, 5.328, 0.0], [-9.228, 5.328, 0.0], [0.0, 0.0, 46.674]], "sites_fractional": [["Si", 0.9956, 0.5012, 0.5873], ["Si", 0.1669, 0.8396, 0.5872], ["Si", 0.9979, 0.0048, 0.5875], ["Si", 0.1679, 0.3383, 0.588], ["Si", 0.3273, 0.6632, 0.5894], ["Si", 0.3337, 0.1704, 0.5863], ["Si", 0.4996, 0.5013, 0.5851], ["Si", 0.6678, 0.8381, 0.5872], ["Si", 0.4994, 0.0023, 0.5879], ["Si", 0.6621, 0.3325, 0.5856], ["Si", 0.8341, 0.6655, 0.5884], ["Si", 0.8318, 0.1688, 0.5906], ["C", 0.1654, 0.6696, 0.5745], ["C", 0.3336, 0.0034, 0.5735], ["C", 0.1664, 0.1703, 0.5741], ["C", 0.3331, 0.5033, 0.5734], ["C", 0.4956, 0.8318, 0.575], ["C", 0.4979, 0.3345, 0.5715], ["C", 0.6689, 0.6695, 0.5743], ["C", 0.8326, 0.0031, 0.5736], ["C", 0.6651, 0.1671, 0.5738], ["C", 0.8304, 0.4999, 0.5731], ["C", 0.9978, 0.8354, 0.5743], ["C", 0.0004, 0.3364, 0.5746], ["Si", 0.1668, 0.6671, 0.5338], ["Si", 0.3337, 0.0007, 0.5333], ["Si", 0.1664, 0.1675, 0.5335], ["Si", 0.3329, 0.5007, 0.5332], ["Si", 0.4988, 0.8327, 0.534], ["Si", 0.4995, 0.3331, 0.5323], ["Si", 0.6678, 0.6675, 0.5335], ["Si", 0.8333, 0.001, 0.5337], ["Si", 0.6667, 0.1664, 0.5337], ["Si", 0.8328, 0.4999, 0.5331], ["Si", 0.9992, 0.8335, 0.5337], ["Si", 0.9997, 0.3334, 0.5341], ["C", 0.1667, 0.5, 0.5198], ["C", 0.3333, 0.8333, 0.5198], ["C", 0.1667, 1.0, 0.5198], ["C", 0.3333, 0.3333, 0.5198], ["C", 0.5, 0.6667, 0.5198], ["C", 0.5, 0.1667, 0.5198], ["C", 0.6667, 0.5, 0.5198], ["C", 0.8333, 0.8333, 0.5198], ["C", 0.6667, 1.0, 0.5198], ["C", 0.8333, 0.3333, 0.5198], ["C", 0.0, 0.6667, 0.5198], ["C", 0.0, 0.1667, 0.5198], ["Si", 0.1667, 0.5, 0.4792], ["Si", 0.3333, 0.8333, 0.4792], ["Si", 0.1667, 1.0, 0.4792], ["Si", 0.3333, 0.3333, 0.4792], ["Si", 0.5, 0.6667, 0.4792], ["Si", 0.5, 0.1667, 0.4792], ["Si", 0.6667, 0.5, 0.4792], ["Si", 0.8333, 0.8333, 0.4792], ["Si", 0.6667, 1.0, 0.4792], ["Si", 0.8333, 0.3333, 0.4792], ["Si", 0.0, 0.6667, 0.4792], ["Si", 0.0, 0.1667, 0.4792], ["C", 0.1667, 0.6667, 0.4657], ["C", 0.3333, 0.0, 0.4657], ["C", 0.1667, 0.1667, 0.4657], ["C", 0.3333, 0.5, 0.4657], ["C", 0.5, 0.8333, 0.4657], ["C", 0.5, 0.3333, 0.4657], ["C", 0.6667, 0.6667, 0.4657], ["C", 0.8333, 0.0, 0.4657], ["C", 0.6667, 0.1667, 0.4657], ["C", 0.8333, 0.5, 0.4657], ["C", 0.0, 0.8333, 0.4657], ["C", 0.0, 0.3333, 0.4657], ["Si", 0.1667, 0.6667, 0.4253], ["Si", 0.3333, 0.0, 0.4253], ["Si", 0.1667, 0.1667, 0.4253], ["Si", 0.3333, 0.5, 0.4253], ["Si", 0.5, 0.8333, 0.4253], ["Si", 0.5, 0.3333, 0.4253], ["Si", 0.6667, 0.6667, 0.4253], ["Si", 0.8333, 0.0, 0.4253], ["Si", 0.6667, 0.1667, 0.4253], ["Si", 0.8333, 0.5, 0.4253], ["Si", 0.0, 0.8333, 0.4253], ["Si", 0.0, 0.3333, 0.4253], ["C", 1.0, 0.5, 0.4119], ["C", 0.1667, 0.8333, 0.4119], ["C", 0.0, 0.0, 0.4119], ["C", 0.1667, 0.3333, 0.4119], ["C", 0.3333, 0.6667, 0.4119], ["C", 0.3333, 0.1667, 0.4119], ["C", 0.5, 0.5, 0.4119], ["C", 0.6667, 0.8333, 0.4119], ["C", 0.5, 1.0, 0.4119], ["C", 0.6667, 0.3333, 0.4119], ["C", 0.8333, 0.6667, 0.4119], ["C", 0.8333, 0.1667, 0.4119], ["Si", 1.0, 0.5, 0.3714], ["Si", 0.1667, 0.8333, 0.3714], ["Si", 0.0, 0.0, 0.3714], ["Si", 0.1667, 0.3333, 0.3714], ["Si", 0.3333, 0.6667, 0.3714], ["Si", 0.3333, 0.1667, 0.3714], ["Si", 0.5, 0.5, 0.3714], ["Si", 0.6667, 0.8333, 0.3714], ["Si", 0.5, 1.0, 0.3714], ["Si", 0.6667, 0.3333, 0.3714], ["Si", 0.8333, 0.6667, 0.3714], ["Si", 0.8333, 0.1667, 0.3714], ["C", 0.1667, 0.6667, 0.3578], ["C", 0.3333, 0.0, 0.3578], ["C", 0.1667, 0.1667, 0.3578], ["C", 0.3333, 0.5, 0.3578], ["C", 0.5, 0.8333, 0.3578], ["C", 0.5, 0.3333, 0.3578], ["C", 0.6667, 0.6667, 0.3578], ["C", 0.8333, 0.0, 0.3578], ["C", 0.6667, 0.1667, 0.3578], ["C", 0.8333, 0.5, 0.3578], ["C", 0.0, 0.8333, 0.3578], ["C", 0.0, 0.3333, 0.3578], ["H", 0.1667, 0.6667, 0.3349], ["H", 0.3333, 0.0, 0.3349], ["H", 0.1667, 0.1667, 0.3349], ["H", 0.3333, 0.5, 0.3349], ["H", 0.5, 0.8333, 0.3349], ["H", 0.5, 0.3333, 0.3349], ["H", 0.6667, 0.6667, 0.3349], ["H", 0.8333, 0.0, 0.3349], ["H", 0.6667, 0.1667, 0.3349], ["H", 0.8333, 0.5, 0.3349], ["H", 0.0, 0.8333, 0.3349], ["H", 0.0, 0.3333, 0.3349], ["Si", 0.0058, 0.5123, 0.0], ["Si", 0.178, 0.8376, 0.0004], ["Si", 0.0085, 0.0111, 0.9987], ["Si", 0.1813, 0.3399, 0.0009], ["Si", 0.3369, 0.666, 0.0002], ["Si", 0.3377, 0.1643, 0.9995], ["Si", 0.5103, 0.5081, 0.0002], ["Si", 0.6719, 0.836, 0.9999], ["Si", 0.4981, 0.0023, 0.9988], ["Si", 0.6674, 0.3309, 0.9997], ["Si", 0.837, 0.671, 0.0002], ["Si", 0.8374, 0.1754, 0.9995], ["C", 0.1726, 0.67, 0.0146], ["C", 0.3374, 0.0029, 0.0154], ["C", 0.1736, 0.1707, 0.0139], ["C", 0.3431, 0.5052, 0.0149], ["C", 0.5034, 0.8361, 0.0123], ["C", 0.503, 0.336, 0.0125], ["C", 0.673, 0.672, 0.0151], ["C", 0.8382, 0.0064, 0.0124], ["C", 0.6683, 0.1667, 0.0139], ["C", 0.8341, 0.5016, 0.0134], ["C", 0.0064, 0.8389, 0.012], ["C", 0.0087, 0.3412, 0.0121], ["Si", 0.1678, 0.6672, 0.0542], ["Si", 0.3341, 0.0005, 0.0544], ["Si", 0.1679, 0.1669, 0.0538], ["Si", 0.3353, 0.501, 0.0544], ["Si", 0.5004, 0.834, 0.0532], ["Si", 0.5002, 0.3335, 0.0534], ["Si", 0.6674, 0.6674, 0.0544], ["Si", 0.8341, 0.0011, 0.0533], ["Si", 0.6664, 0.1662, 0.0537], ["Si", 0.8331, 0.5, 0.0537], ["Si", 0.0012, 0.8348, 0.0531], ["Si", 0.0015, 0.335, 0.0533], ["C", 0.1667, 0.5, 0.0673], ["C", 0.3333, 0.8333, 0.0673], ["C", 0.1667, 1.0, 0.0673], ["C", 0.3333, 0.3333, 0.0673], ["C", 0.5, 0.6667, 0.0673], ["C", 0.5, 0.1667, 0.0673], ["C", 0.6667, 0.5, 0.0673], ["C", 0.8333, 0.8333, 0.0673], ["C", 0.6667, 1.0, 0.0673], ["C", 0.8333, 0.3333, 0.0673], ["C", 0.0, 0.6667, 0.0673], ["C", 0.0, 0.1667, 0.0673], ["Si", 0.1667, 0.5, 0.1079], ["Si", 0.3333, 0.8333, 0.1079], ["Si", 0.1667, 1.0, 0.1079], ["Si", 0.3333, 0.3333, 0.1079], ["Si", 0.5, 0.6667, 0.1079], ["Si", 0.5, 0.1667, 0.1079], ["Si", 0.6667, 0.5, 0.1079], ["Si", 0.8333, 0.8333, 0.1079], ["Si", 0.6667, 1.0, 0.1079], ["Si", 0.8333, 0.3333, 0.1079], ["Si", 0.0, 0.6667, 0.1079], ["Si", 0.0, 0.1667, 0.1079], ["C", 0.1667, 0.6667, 0.1214], ["C", 0.3333, 0.0, 0.1214], ["C", 0.1667, 0.1667, 0.1214], ["C", 0.3333, 0.5, 0.1214], ["C", 0.5, 0.8333, 0.1214], ["C", 0.5, 0.3333, 0.1214], ["C", 0.6667, 0.6667, 0.1214], ["C", 0.8333, 0.0, 0.1214], ["C", 0.6667, 0.1667, 0.1214], ["C", 0.8333, 0.5, 0.1214], ["C", 0.0, 0.8333, 0.1214], ["C", 0.0, 0.3333, 0.1214], ["Si", 0.1667, 0.6667, 0.1618], ["Si", 0.3333, 0.0, 0.1618], ["Si", 0.1667, 0.1667, 0.1618], ["Si", 0.3333, 0.5, 0.1618], ["Si", 0.5, 0.8333, 0.1618], ["Si", 0.5, 0.3333, 0.1618], ["Si", 0.6667, 0.6667, 0.1618], ["Si", 0.8333, 0.0, 0.1618], ["Si", 0.6667, 0.1667, 0.1618], ["Si", 0.8333, 0.5, 0.1618], ["Si", 0.0, 0.8333, 0.1618], ["Si", 0.0, 0.3333, 0.1618], ["C", 1.0, 0.5, 0.1752], ["C", 0.1667, 0.8333, 0.1752], ["C", 0.0, 0.0, 0.1752], ["C", 0.1667, 0.3333, 0.1752], ["C", 0.3333, 0.6667, 0.1752], ["C", 0.3333, 0.1667, 0.1752], ["C", 0.5, 0.5, 0.1752], ["C", 0.6667, 0.8333, 0.1752], ["C", 0.5, 1.0, 0.1752], ["C", 0.6667, 0.3333, 0.1752], ["C", 0.8333, 0.6667, 0.1752], ["C", 0.8333, 0.1667, 0.1752], ["Si", 1.0, 0.5, 0.2158], ["Si", 0.1667, 0.8333, 0.2158], ["Si", 0.0, 0.0, 0.2158], ["Si", 0.1667, 0.3333, 0.2158], ["Si", 0.3333, 0.6667, 0.2158], ["Si", 0.3333, 0.1667, 0.2158], ["Si", 0.5, 0.5, 0.2158], ["Si", 0.6667, 0.8333, 0.2158], ["Si", 0.5, 1.0, 0.2158], ["Si", 0.6667, 0.3333, 0.2158], ["Si", 0.8333, 0.6667, 0.2158], ["Si", 0.8333, 0.1667, 0.2158], ["C", 0.1667, 0.6667, 0.2293], ["C", 0.3333, 0.0, 0.2293], ["C", 0.1667, 0.1667, 0.2293], ["C", 0.3333, 0.5, 0.2293], ["C", 0.5, 0.8333, 0.2293], ["C", 0.5, 0.3333, 0.2293], ["C", 0.6667, 0.6667, 0.2293], ["C", 0.8333, 0.0, 0.2293], ["C", 0.6667, 0.1667, 0.2293], ["C", 0.8333, 0.5, 0.2293], ["C", 0.0, 0.8333, 0.2293], ["C", 0.0, 0.3333, 0.2293], ["H", 0.1667, 0.6667, 0.2522], ["H", 0.3333, 0.0, 0.2522], ["H", 0.1667, 0.1667, 0.2522], ["H", 0.3333, 0.5, 0.2522], ["H", 0.5, 0.8333, 0.2522], ["H", 0.5, 0.3333, 0.2522], ["H", 0.6667, 0.6667, 0.2522], ["H", 0.8333, 0.0, 0.2522], ["H", 0.6667, 0.1667, 0.2522], ["H", 0.8333, 0.5, 0.2522], ["H", 0.0, 0.8333, 0.2522], ["H", 0.0, 0.3333, 0.2522], ["O", 0.1726, 0.8597, 0.6214], ["Si", 0.6791, 0.8518, 0.6557], ["O", 0.1892, 0.1908, 0.7717], ["O", 0.9378, 0.0002, 0.913], ["O", 0.3723, 0.4596, 0.7875], ["O", 0.5458, 0.6584, 0.871], ["O", 0.006, 0.3611, 0.828], ["O", 0.6376, 0.3355, 0.6202], ["O", 0.1108, 0.9751, 0.6674], ["O", 0.3838, 0.9955, 0.9146], ["O", 0.9308, 0.2103, 0.771], ["O", 0.5938, 0.9987, 0.8694], ["O", 0.5504, 0.1344, 0.8279], ["Si", 0.3114, 0.99, 0.9466], ["O", 0.423, 0.236, 0.7978], ["Si", 0.0842, 0.0622, 0.9322], ["O", 0.6911, 0.9522, 0.7704], ["O", 0.6684, 0.8392, 0.6214], ["Si", 0.5303, 0.1696, 0.7949], ["O", 0.0591, 0.1926, 0.6693], ["O", 0.8459, 0.3996, 0.9259], ["Si", 0.7479, 0.2548, 0.944], ["O", 0.8282, 0.8442, 0.8688], ["O", 0.4891, 0.9971, 0.6222], ["Si", 0.0051, 0.0346, 0.6562], ["Si", 0.0512, 0.5278, 0.8185], ["Si", 0.4944, 0.997, 0.6569], ["O", 0.7131, 0.5515, 0.8708], ["O", 0.497, 0.4817, 0.6198], ["O", 0.7007, 0.6889, 0.9174], ["O", 0.4534, 0.3278, 0.7469], ["Si", 0.9505, 0.0061, 0.8783], ["Ge", 0.4243, 0.6675, 0.8947], ["O", 0.0915, 0.4476, 0.6662], ["Ge", 0.512, 0.5291, 0.6792], ["O", 0.9104, 0.4131, 0.7459], ["O", 0.4701, 0.0225, 0.7755], ["Si", 0.0121, 0.3401, 0.7477], ["O", 0.041, 0.7024, 0.6645], ["Si", 0.9158, 0.578, 0.6445], ["O", 0.3353, 0.1391, 0.9654], ["Si", 0.3612, 0.3097, 0.7755], ["O", 0.836, 0.2017, 0.9652], ["Si", 0.2668, 0.4925, 0.9456], ["O", 0.7367, 0.516, 0.7554], ["O", 0.1438, 0.8951, 0.7888], ["O", 0.2234, 0.3557, 0.967], ["Si", 0.0075, 0.5223, 0.9328], ["O", 0.9317, 0.5247, 0.7966], ["Si", 0.2945, 0.5568, 0.7802], ["O", 0.9295, 0.994, 0.7975], ["Si", 0.7066, 0.6899, 0.8824], ["O", 0.4999, 0.3667, 0.6669], ["O", 0.82, 0.6745, 0.9654], ["Si", 0.0369, 0.3078, 0.8586], ["O", 0.3444, 0.5089, 0.6712], ["O", 0.5154, 0.8224, 0.9156], ["O", 0.9281, 0.1389, 0.8667], ["O", 0.2152, 0.5916, 0.8062], ["Ge", 0.5366, 0.9884, 0.905], ["O", 0.0063, 0.5564, 0.9668], ["O", 0.0069, 0.0183, 0.6218], ["O", 0.8343, 0.2497, 0.6863], ["Si", 0.7166, 0.3014, 0.6824], ["Si", 0.1656, 0.8666, 0.656], ["O", 0.1869, 0.3579, 0.6227], ["Ge", 0.5529, 0.4275, 0.8492], ["O", 0.3263, 0.9162, 0.6682], ["O", 0.6779, 0.818, 0.9652], ["O", 0.827, 0.167, 0.624], ["O", 0.4123, 0.7132, 0.7668], ["Si", 0.8298, 0.0662, 0.7894], ["O", 0.0588, 0.6435, 0.9074], ["Si", 0.1058, 0.5928, 0.8781], ["O", 0.1713, 0.4624, 0.7576], ["Si", 0.4965, 0.3383, 0.6331], ["O", 0.6614, 0.3096, 0.9652], ["O", 0.3538, 0.1919, 0.6215], ["O", 0.6576, 0.3347, 0.7122], ["O", 0.0239, 0.417, 0.8807], ["O", 0.2036, 0.3396, 0.8607], ["Ge", 0.5114, 0.8836, 0.7818], ["O", 0.304, 0.6355, 0.6247], ["O", 0.0594, 0.6226, 0.8468], ["O", 0.8445, 0.6529, 0.6235], ["Ge", 0.0926, 0.0148, 0.7854], ["O", 0.6818, 0.1353, 0.9198], ["Si", 0.0027, 0.294, 0.6836], ["O", 0.4329, 0.3006, 0.877], ["O", 0.6887, 0.2878, 0.7831], ["O", 0.5376, 0.5347, 0.9654], ["O", 0.0208, 0.0474, 0.9649], ["O", 0.0435, 0.2945, 0.7172], ["Si", 0.6813, 0.6783, 0.9512], ["O", 0.1162, 0.4592, 0.9322], ["O", 0.2812, 0.6672, 0.8773], ["O", 0.5049, 0.8665, 0.8194], ["Si", 0.819, 0.4389, 0.7705], ["O", 0.6386, 0.6933, 0.6664], ["O", 0.7646, 0.0869, 0.8196], ["Si", 0.6087, 0.43, 0.7312], ["O", 0.7985, 0.4564, 0.6656], ["O", 0.9863, 0.5138, 0.6218], ["Ge", 0.2491, 0.2286, 0.8816], ["O", 0.5771, 0.5424, 0.7138], ["O", 0.1947, 0.223, 0.9178], ["Si", 0.2322, 0.4895, 0.6458], ["O", 0.8413, 0.9448, 0.6676], ["O", 0.3271, 0.6381, 0.9659], ["O", 0.1169, 0.0526, 0.869], ["O", 0.5731, 0.9084, 0.6677], ["O", 0.161, 0.9685, 0.9297], ["O", 0.377, 0.5258, 0.9192], ["Si", 0.6066, 0.0214, 0.8356], ["O", 0.2082, 0.8423, 0.9667], ["O", 0.4758, 0.0047, 0.9648], ["O", 0.5763, 0.1619, 0.6685]]}, "structure_after_r2scan": {"lattice_angstrom": [[9.228, 5.328, 0.0], [-9.228, 5.328, 0.0], [0.0, 0.0, 46.674]], "sites_fractional": [["Si", 0.9939, 0.4989, 0.5871], ["Si", 0.1658, 0.837, 0.5872], ["Si", 0.9976, 0.002, 0.5874], ["Si", 0.167, 0.3357, 0.5877], ["Si", 0.3254, 0.6597, 0.5894], ["Si", 0.3325, 0.1674, 0.5861], ["Si", 0.4983, 0.4988, 0.5851], ["Si", 0.6652, 0.8332, 0.5875], ["Si", 0.4972, 0.9979, 0.5877], ["Si", 0.6612, 0.3311, 0.5854], ["Si", 0.8329, 0.6629, 0.5883], ["Si", 0.8318, 0.1667, 0.5894], ["C", 0.1635, 0.6667, 0.5747], ["C", 0.3321, 0.0003, 0.5734], ["C", 0.1647, 0.1672, 0.5741], ["C", 0.3319, 0.5005, 0.5733], ["C", 0.4944, 0.8285, 0.5751], ["C", 0.4964, 0.3319, 0.5713], ["C", 0.6674, 0.6664, 0.5743], ["C", 0.8304, 0.9981, 0.5735], ["C", 0.6625, 0.1642, 0.5738], ["C", 0.829, 0.4973, 0.5729], ["C", 0.9964, 0.8326, 0.5742], ["C", 0.9987, 0.3336, 0.5744], ["Si", 0.1668, 0.6669, 0.5338], ["Si", 0.3336, 0.0004, 0.5333], ["Si", 0.1666, 0.1672, 0.5335], ["Si", 0.3331, 0.5006, 0.5333], ["Si", 0.4985, 0.832, 0.534], ["Si", 0.4996, 0.333, 0.5322], ["Si", 0.6677, 0.6671, 0.5336], ["Si", 0.8331, 0.0005, 0.5335], ["Si", 0.6668, 0.1662, 0.5335], ["Si", 0.8328, 0.4998, 0.5331], ["Si", 0.9991, 0.8332, 0.5337], ["Si", 0.9998, 0.3334, 0.5339], ["C", 0.1667, 0.5, 0.5198], ["C", 0.3333, 0.8333, 0.5198], ["C", 0.1667, 1.0, 0.5198], ["C", 0.3333, 0.3333, 0.5198], ["C", 0.5, 0.6667, 0.5198], ["C", 0.5, 0.1667, 0.5198], ["C", 0.6667, 0.5, 0.5198], ["C", 0.8333, 0.8333, 0.5198], ["C", 0.6667, 1.0, 0.5198], ["C", 0.8333, 0.3333, 0.5198], ["C", 0.0, 0.6667, 0.5198], ["C", 0.0, 0.1667, 0.5198], ["Si", 0.1667, 0.5, 0.4792], ["Si", 0.3333, 0.8333, 0.4792], ["Si", 0.1667, 1.0, 0.4792], ["Si", 0.3333, 0.3333, 0.4792], ["Si", 0.5, 0.6667, 0.4792], ["Si", 0.5, 0.1667, 0.4792], ["Si", 0.6667, 0.5, 0.4792], ["Si", 0.8333, 0.8333, 0.4792], ["Si", 0.6667, 1.0, 0.4792], ["Si", 0.8333, 0.3333, 0.4792], ["Si", 0.0, 0.6667, 0.4792], ["Si", 0.0, 0.1667, 0.4792], ["C", 0.1667, 0.6667, 0.4657], ["C", 0.3333, 0.0, 0.4657], ["C", 0.1667, 0.1667, 0.4657], ["C", 0.3333, 0.5, 0.4657], ["C", 0.5, 0.8333, 0.4657], ["C", 0.5, 0.3333, 0.4657], ["C", 0.6667, 0.6667, 0.4657], ["C", 0.8333, 0.0, 0.4657], ["C", 0.6667, 0.1667, 0.4657], ["C", 0.8333, 0.5, 0.4657], ["C", 0.0, 0.8333, 0.4657], ["C", 0.0, 0.3333, 0.4657], ["Si", 0.1667, 0.6667, 0.4253], ["Si", 0.3333, 0.0, 0.4253], ["Si", 0.1667, 0.1667, 0.4253], ["Si", 0.3333, 0.5, 0.4253], ["Si", 0.5, 0.8333, 0.4253], ["Si", 0.5, 0.3333, 0.4253], ["Si", 0.6667, 0.6667, 0.4253], ["Si", 0.8333, 0.0, 0.4253], ["Si", 0.6667, 0.1667, 0.4253], ["Si", 0.8333, 0.5, 0.4253], ["Si", 0.0, 0.8333, 0.4253], ["Si", 0.0, 0.3333, 0.4253], ["C", 1.0, 0.5, 0.4119], ["C", 0.1667, 0.8333, 0.4119], ["C", 0.0, 0.0, 0.4119], ["C", 0.1667, 0.3333, 0.4119], ["C", 0.3333, 0.6667, 0.4119], ["C", 0.3333, 0.1667, 0.4119], ["C", 0.5, 0.5, 0.4119], ["C", 0.6667, 0.8333, 0.4119], ["C", 0.5, 1.0, 0.4119], ["C", 0.6667, 0.3333, 0.4119], ["C", 0.8333, 0.6667, 0.4119], ["C", 0.8333, 0.1667, 0.4119], ["Si", 1.0, 0.5, 0.3714], ["Si", 0.1667, 0.8333, 0.3714], ["Si", 0.0, 0.0, 0.3714], ["Si", 0.1667, 0.3333, 0.3714], ["Si", 0.3333, 0.6667, 0.3714], ["Si", 0.3333, 0.1667, 0.3714], ["Si", 0.5, 0.5, 0.3714], ["Si", 0.6667, 0.8333, 0.3714], ["Si", 0.5, 1.0, 0.3714], ["Si", 0.6667, 0.3333, 0.3714], ["Si", 0.8333, 0.6667, 0.3714], ["Si", 0.8333, 0.1667, 0.3714], ["C", 0.1667, 0.6667, 0.3578], ["C", 0.3333, 0.0, 0.3578], ["C", 0.1667, 0.1667, 0.3578], ["C", 0.3333, 0.5, 0.3578], ["C", 0.5, 0.8333, 0.3578], ["C", 0.5, 0.3333, 0.3578], ["C", 0.6667, 0.6667, 0.3578], ["C", 0.8333, 0.0, 0.3578], ["C", 0.6667, 0.1667, 0.3578], ["C", 0.8333, 0.5, 0.3578], ["C", 0.0, 0.8333, 0.3578], ["C", 0.0, 0.3333, 0.3578], ["H", 0.1667, 0.6667, 0.3349], ["H", 0.3333, 0.0, 0.3349], ["H", 0.1667, 0.1667, 0.3349], ["H", 0.3333, 0.5, 0.3349], ["H", 0.5, 0.8333, 0.3349], ["H", 0.5, 0.3333, 0.3349], ["H", 0.6667, 0.6667, 0.3349], ["H", 0.8333, 0.0, 0.3349], ["H", 0.6667, 0.1667, 0.3349], ["H", 0.8333, 0.5, 0.3349], ["H", 0.0, 0.8333, 0.3349], ["H", 0.0, 0.3333, 0.3349], ["Si", 0.0022, 0.5082, 0.9997], ["Si", 0.1747, 0.8337, 0.0003], ["Si", 0.0049, 0.0067, 0.9988], ["Si", 0.1778, 0.3354, 0.0008], ["Si", 0.333, 0.6615, 0.9997], ["Si", 0.3352, 0.1616, 0.9992], ["Si", 0.507, 0.5041, 0.0003], ["Si", 0.6696, 0.8329, 0.9995], ["Si", 0.4961, 0.9992, 0.9987], ["Si", 0.6652, 0.3278, 0.9994], ["Si", 0.8346, 0.6676, 0.9999], ["Si", 0.8346, 0.1712, 0.9994], ["C", 0.1692, 0.6657, 0.0143], ["C", 0.3342, 0.9993, 0.0153], ["C", 0.1702, 0.1662, 0.0138], ["C", 0.3395, 0.5011, 0.0148], ["C", 0.5002, 0.8318, 0.0119], ["C", 0.5002, 0.3322, 0.0123], ["C", 0.6701, 0.6686, 0.0149], ["C", 0.8349, 0.0024, 0.0123], ["C", 0.6655, 0.1632, 0.0138], ["C", 0.8309, 0.498, 0.0132], ["C", 0.0031, 0.8352, 0.0119], ["C", 0.0053, 0.3372, 0.0119], ["Si", 0.1676, 0.6669, 0.054], ["Si", 0.334, 0.0005, 0.0543], ["Si", 0.1679, 0.1667, 0.0538], ["Si", 0.3351, 0.5009, 0.0542], ["Si", 0.5002, 0.8335, 0.053], ["Si", 0.5, 0.3332, 0.0533], ["Si", 0.6674, 0.6673, 0.0543], ["Si", 0.8337, 0.0007, 0.0532], ["Si", 0.6662, 0.1659, 0.0537], ["Si", 0.8327, 0.4997, 0.0536], ["Si", 0.001, 0.8343, 0.0531], ["Si", 0.0014, 0.3347, 0.0531], ["C", 0.1667, 0.5, 0.0673], ["C", 0.3333, 0.8333, 0.0673], ["C", 0.1667, 1.0, 0.0673], ["C", 0.3333, 0.3333, 0.0673], ["C", 0.5, 0.6667, 0.0673], ["C", 0.5, 0.1667, 0.0673], ["C", 0.6667, 0.5, 0.0673], ["C", 0.8333, 0.8333, 0.0673], ["C", 0.6667, 1.0, 0.0673], ["C", 0.8333, 0.3333, 0.0673], ["C", 0.0, 0.6667, 0.0673], ["C", 0.0, 0.1667, 0.0673], ["Si", 0.1667, 0.5, 0.1079], ["Si", 0.3333, 0.8333, 0.1079], ["Si", 0.1667, 1.0, 0.1079], ["Si", 0.3333, 0.3333, 0.1079], ["Si", 0.5, 0.6667, 0.1079], ["Si", 0.5, 0.1667, 0.1079], ["Si", 0.6667, 0.5, 0.1079], ["Si", 0.8333, 0.8333, 0.1079], ["Si", 0.6667, 1.0, 0.1079], ["Si", 0.8333, 0.3333, 0.1079], ["Si", 0.0, 0.6667, 0.1079], ["Si", 0.0, 0.1667, 0.1079], ["C", 0.1667, 0.6667, 0.1214], ["C", 0.3333, 0.0, 0.1214], ["C", 0.1667, 0.1667, 0.1214], ["C", 0.3333, 0.5, 0.1214], ["C", 0.5, 0.8333, 0.1214], ["C", 0.5, 0.3333, 0.1214], ["C", 0.6667, 0.6667, 0.1214], ["C", 0.8333, 0.0, 0.1214], ["C", 0.6667, 0.1667, 0.1214], ["C", 0.8333, 0.5, 0.1214], ["C", 0.0, 0.8333, 0.1214], ["C", 0.0, 0.3333, 0.1214], ["Si", 0.1667, 0.6667, 0.1618], ["Si", 0.3333, 0.0, 0.1618], ["Si", 0.1667, 0.1667, 0.1618], ["Si", 0.3333, 0.5, 0.1618], ["Si", 0.5, 0.8333, 0.1618], ["Si", 0.5, 0.3333, 0.1618], ["Si", 0.6667, 0.6667, 0.1618], ["Si", 0.8333, 0.0, 0.1618], ["Si", 0.6667, 0.1667, 0.1618], ["Si", 0.8333, 0.5, 0.1618], ["Si", 0.0, 0.8333, 0.1618], ["Si", 0.0, 0.3333, 0.1618], ["C", 1.0, 0.5, 0.1752], ["C", 0.1667, 0.8333, 0.1752], ["C", 0.0, 0.0, 0.1752], ["C", 0.1667, 0.3333, 0.1752], ["C", 0.3333, 0.6667, 0.1752], ["C", 0.3333, 0.1667, 0.1752], ["C", 0.5, 0.5, 0.1752], ["C", 0.6667, 0.8333, 0.1752], ["C", 0.5, 1.0, 0.1752], ["C", 0.6667, 0.3333, 0.1752], ["C", 0.8333, 0.6667, 0.1752], ["C", 0.8333, 0.1667, 0.1752], ["Si", 1.0, 0.5, 0.2158], ["Si", 0.1667, 0.8333, 0.2158], ["Si", 0.0, 0.0, 0.2158], ["Si", 0.1667, 0.3333, 0.2158], ["Si", 0.3333, 0.6667, 0.2158], ["Si", 0.3333, 0.1667, 0.2158], ["Si", 0.5, 0.5, 0.2158], ["Si", 0.6667, 0.8333, 0.2158], ["Si", 0.5, 1.0, 0.2158], ["Si", 0.6667, 0.3333, 0.2158], ["Si", 0.8333, 0.6667, 0.2158], ["Si", 0.8333, 0.1667, 0.2158], ["C", 0.1667, 0.6667, 0.2293], ["C", 0.3333, 0.0, 0.2293], ["C", 0.1667, 0.1667, 0.2293], ["C", 0.3333, 0.5, 0.2293], ["C", 0.5, 0.8333, 0.2293], ["C", 0.5, 0.3333, 0.2293], ["C", 0.6667, 0.6667, 0.2293], ["C", 0.8333, 0.0, 0.2293], ["C", 0.6667, 0.1667, 0.2293], ["C", 0.8333, 0.5, 0.2293], ["C", 0.0, 0.8333, 0.2293], ["C", 0.0, 0.3333, 0.2293], ["H", 0.1667, 0.6667, 0.2522], ["H", 0.3333, 0.0, 0.2522], ["H", 0.1667, 0.1667, 0.2522], ["H", 0.3333, 0.5, 0.2522], ["H", 0.5, 0.8333, 0.2522], ["H", 0.5, 0.3333, 0.2522], ["H", 0.6667, 0.6667, 0.2522], ["H", 0.8333, 0.0, 0.2522], ["H", 0.6667, 0.1667, 0.2522], ["H", 0.8333, 0.5, 0.2522], ["H", 0.0, 0.8333, 0.2522], ["H", 0.0, 0.3333, 0.2522], ["O", 0.1696, 0.8547, 0.6213], ["Si", 0.6728, 0.8396, 0.6561], ["O", 0.1698, 0.1558, 0.7701], ["O", 0.9223, 0.9695, 0.9131], ["O", 0.3503, 0.4235, 0.7876], ["O", 0.5325, 0.6397, 0.8706], ["O", 0.9817, 0.3254, 0.828], ["O", 0.6357, 0.3323, 0.6199], ["O", 0.1061, 0.9667, 0.6671], ["O", 0.3761, 0.9837, 0.9146], ["O", 0.9065, 0.1716, 0.7696], ["O", 0.5801, 0.9748, 0.8697], ["O", 0.5311, 0.1022, 0.8276], ["Si", 0.3066, 0.9834, 0.9466], ["O", 0.4005, 0.1994, 0.7971], ["Si", 0.0698, 0.0448, 0.9321], ["O", 0.6686, 0.9142, 0.7705], ["O", 0.6644, 0.8286, 0.6217], ["Si", 0.5091, 0.1342, 0.7945], ["O", 0.0521, 0.1843, 0.6681], ["O", 0.8377, 0.384, 0.9252], ["Si", 0.7383, 0.2412, 0.9438], ["O", 0.8152, 0.8136, 0.8682], ["O", 0.4858, 0.9894, 0.6221], ["Si", 0.9996, 0.0251, 0.6561], ["Si", 0.0297, 0.4926, 0.8189], ["Si", 0.4895, 0.988, 0.6567], ["O", 0.6916, 0.5207, 0.8723], ["O", 0.4945, 0.4769, 0.6198], ["O", 0.686, 0.6701, 0.9172], ["O", 0.4361, 0.3013, 0.7464], ["Si", 0.9354, 0.975, 0.8784], ["Ge", 0.4116, 0.6491, 0.8943], ["O", 0.0868, 0.4389, 0.6663], ["Ge", 0.5046, 0.5178, 0.6802], ["O", 0.8876, 0.3792, 0.7457], ["O", 0.4496, 0.9866, 0.7754], ["Si", 0.9901, 0.3075, 0.7478], ["O", 0.0374, 0.6939, 0.6642], ["Si", 0.9102, 0.5702, 0.6445], ["O", 0.3304, 0.133, 0.965], ["Si", 0.3406, 0.2755, 0.775], ["O", 0.8275, 0.1898, 0.9649], ["Si", 0.2589, 0.4813, 0.9456], ["O", 0.7187, 0.4878, 0.7564], ["O", 0.1192, 0.8575, 0.7861], ["O", 0.2186, 0.346, 0.9669], ["Si", 0.9981, 0.5078, 0.9326], ["O", 0.9114, 0.4894, 0.7966], ["Si", 0.2725, 0.5212, 0.7813], ["O", 0.9109, 0.9617, 0.7971], ["Si", 0.6887, 0.6638, 0.8824], ["O", 0.4956, 0.3592, 0.6668], ["O", 0.8153, 0.6686, 0.9651], ["Si", 0.0208, 0.2764, 0.8582], ["O", 0.3394, 0.4993, 0.671], ["O", 0.4994, 0.8026, 0.9159], ["O", 0.9128, 0.1075, 0.8666], ["O", 0.195, 0.5562, 0.8075], ["Ge", 0.5263, 0.971, 0.9055], ["O", 0.9987, 0.5474, 0.9662], ["O", 0.0007, 0.0116, 0.6217], ["O", 0.8279, 0.2413, 0.6849], ["Si", 0.7098, 0.2929, 0.6821], ["Si", 0.1612, 0.8583, 0.656], ["O", 0.1824, 0.3524, 0.6224], ["Ge", 0.5414, 0.3862, 0.8511], ["O", 0.3219, 0.9071, 0.668], ["O", 0.6744, 0.8122, 0.9647], ["O", 0.8209, 0.1558, 0.6229], ["O", 0.389, 0.6774, 0.7676], ["Si", 0.8082, 0.0304, 0.789], ["O", 0.0473, 0.6226, 0.9061], ["Si", 0.0926, 0.5652, 0.8776], ["O", 0.1468, 0.4277, 0.759], ["Si", 0.4941, 0.3338, 0.633], ["O", 0.6567, 0.3021, 0.9649], ["O", 0.3522, 0.1875, 0.6212], ["O", 0.6456, 0.3202, 0.7116], ["O", 0.0166, 0.3896, 0.8807], ["O", 0.187, 0.3052, 0.8582], ["Ge", 0.4902, 0.8478, 0.7826], ["O", 0.2991, 0.6288, 0.6247], ["O", 0.0375, 0.589, 0.8467], ["O", 0.842, 0.6475, 0.6234], ["Ge", 0.0725, 0.9809, 0.7847], ["O", 0.6722, 0.1213, 0.9194], ["Si", 0.996, 0.2839, 0.6833], ["O", 0.4153, 0.2704, 0.8786], ["O", 0.6656, 0.253, 0.7821], ["O", 0.5319, 0.5284, 0.9654], ["O", 0.0124, 0.0373, 0.9648], ["O", 0.0292, 0.2723, 0.7168], ["Si", 0.6751, 0.6703, 0.9512], ["O", 0.1071, 0.4454, 0.9323], ["O", 0.2681, 0.6429, 0.8759], ["O", 0.4858, 0.8346, 0.8202], ["Si", 0.798, 0.4055, 0.7707], ["O", 0.6324, 0.6823, 0.6676], ["O", 0.7449, 0.0541, 0.8191], ["Si", 0.5929, 0.4084, 0.7319], ["O", 0.792, 0.4495, 0.6656], ["O", 0.9791, 0.5039, 0.6217], ["Ge", 0.23, 0.1996, 0.8811], ["O", 0.5635, 0.5243, 0.715], ["O", 0.1719, 0.2037, 0.9165], ["Si", 0.2277, 0.4825, 0.6459], ["O", 0.836, 0.9339, 0.6675], ["O", 0.3188, 0.6282, 0.9654], ["O", 0.102, 0.0213, 0.869], ["O", 0.5675, 0.8986, 0.6673], ["O", 0.1554, 0.9594, 0.9296], ["O", 0.3649, 0.508, 0.9188], ["Si", 0.5887, 0.9907, 0.8358], ["O", 0.2046, 0.836, 0.9666], ["O", 0.4719, 0.0001, 0.9646], ["O", 0.5716, 0.1541, 0.6673]]}, "definitions": "The barrier for holes is the channel's valence edge less the insulator's, and that for electrons is the insulator's conduction edge less the channel's. By our own rule, the glass's valence edge passes over one filled level for every 20 anions, which in oxides usually puts it 0.2 to 0.7 eV under the highest, and with nitrogen can put it further. Its conduction edge passes over up to as many empty levels that are spread over fewer than ten atoms.", "run_times": ["r²SCAN and HSE06 on the channel's crystal (8 atoms): 8 s on 16 vCPUs (Intel Xeon).", "melt, quench and vibrations of the glass with PET-MAD, 6 runs (120 atoms): 2,476 to 2,564 s each on 4 vCPUs (AMD EPYC).", "r²SCAN relaxation of the glass in the DFT code, 5 runs (120 atoms): 98 to 581 s each on 16 vCPUs (AMD EPYC, Intel Xeon).", "levels of the glass in the DFT code, once with HSE06 and twice with dielectric-dependent PBE0, 5 runs (120 atoms): 268 to 457 s each on 16 vCPUs (AMD EPYC, Intel Xeon).", "r²SCAN relaxation of the glass in the DFT code, with no result: 325 s on 16 vCPUs (AMD EPYC).", "melt and quench of the insulator on the channel with PET-MAD, 10 runs (285 atoms): 797 to 1,622 s each on 16 vCPUs (AMD EPYC, Intel Xeon).", "r²SCAN relaxation of the stack in the DFT code, 10 runs (381 atoms): 174 to 792 s each on 16 vCPUs (AMD EPYC, Intel Xeon)."]}